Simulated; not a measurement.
{"formula": "NbS2F2", "space_group": "P-1", "property": "lattice thermal conductivity", "of": {"temperature_K": 600}, "method": {"name": "the phonons' Boltzmann equation with three-phonon, four-phonon and isotope scattering, and wave-like tunnelling between branches, on forces from r²SCAN+rVV10", "program": "The DFT code, phono3py 4.13 and FourPhonon 1.3, with our own scripts for the force constants", "known_error": "In our test of r²SCAN+rVV10 near 300 K on 14 crystals of layers or chains, and none of molecules, it was typically a factor of 1.4 from the measured value, and mostly too high."}, "notes": ["The crystal is taken as perfectly ordered, and any mixing of its elements on one kind of site, as in a solid solution, would usually lower the conductivity, and greatly if their masses differ widely.", "The conductivity is a mean over directions, for the perfect lattice as it is at 0 K, whether or not that survives to this temperature.", "The force constants were fitted to the forces in 142 randomly displaced supercells, with Born charges found by perturbation theory with r²SCAN.", "Across weak bonds the value is the least sure: in three layered crystals, other random supercells moved it by 11 to 24%, and the ratio of the best direction to the worst by up to 37%.", "The strongest bonds set the cubic forces' share, which says little of a loosely held atom.", "The carriers' medians are weighted by the heat that each mode carries, and that of the free path needn't be the product of the other two. These medians follow whichever modes still carry the heat, so more scattering can raise them.", "The carriers' speed along a direction is only its part that way, and the figures that name no direction are of the mean.", "Branches are counted from the lowest at each wavevector.", "The phonons' mesh has 891 wavevectors, and a listed mode's share of the heat is that of all its equivalent wavevectors together. The modes nearest Γ also stand for the longer waves that the mesh misses, so their shares, and those of the lowest frequencies, depend on the mesh.", "Tunnelling between branches is in the conductivity, and is left out of the shares of the heat and of the medians.", "An element's sites are numbered in the order in which the structure lists them.", "Wavevectors q are in the reciprocal axes of the conventional cell.", "The remaining notes are on the crystal's structure and ground state.", "The gap in r²SCAN+rVV10 is typically 20 to 30% too narrow, by our tests."], "values": {"conductivity_W_per_m_K": 6.1, "conductivity_by_axis_W_per_m_K": {"a": 6.8, "b": 10, "c": 2.6}, "principal_conductivities_W_per_m_K": [0.95, 6.8, 10], "isotopically_pure_conductivity_W_per_m_K": 6.1, "conductivity_in_100_nm_grains_W_per_m_K": 4.3, "conductivity_by_axis_within_one_100_nm_grain_W_per_m_K": {"a": 4.7, "b": 7.0, "c": 1.8}, "frequency_below_which_heat_is_carried_in_100_nm_grains_cm-1": {"50%": 69, "90%": 159}, "percent_of_heat_by_the_lowest_three_branches_in_100_nm_grains": 82, "lattice_thermal_diffusivity_mm2_per_s": 2.6, "isochoric_heat_capacity_MJ_per_m3_K": 2.38, "heat_carriers": {"median_free_path_nm": 34, "median_speed_km_per_s": 3.6, "median_lifetime_ps": 8.7, "percent_of_heat_capacity_that_carries_half_the_heat": 1.2}, "heat_carriers_along_the_best_direction": {"median_speed_km_per_s": 3.6, "median_lifetime_ps": 7.2, "percent_of_heat_capacity_that_carries_half_the_heat": 0.85}, "heat_carriers_along_the_worst_direction": {"median_speed_km_per_s": 1.6, "median_lifetime_ps": 21, "percent_of_heat_capacity_that_carries_half_the_heat": 0.11}, "frequency_below_which_heat_is_carried_cm-1": {"50%": 58, "90%": 134}, "percent_of_heat_by_frequency_cm-1": {"0 to 40": 18, "40 to 60": 34, "60 to 80": 18, "80 to 100": 14, "100 to 120": 5, "120 to 140": 3, "140 to 160": 2, "160 to 180": 2, "over 180": 5}, "percent_of_heat_by_branch": {"1": 20, "2": 30, "3": 37, "4": 2, "5": 2, "6": 3, "7 to 30": 6}, "modes_that_carry_the_most_heat": [{"branch": 3, "at": "q = (0, 1/9, 0)", "equivalent_wavevectors": 2, "frequency_cm-1": 48, "speed_km_per_s": 6.6, "lifetime_ps": 28, "percent_of_heat": 2.2}, {"branch": 3, "at": "q = (0, 1/9, −1/9)", "equivalent_wavevectors": 2, "frequency_cm-1": 48, "speed_km_per_s": 6.5, "lifetime_ps": 26, "percent_of_heat": 1.9}, {"branch": 3, "at": "q = (1/11, 0, −1/11)", "equivalent_wavevectors": 2, "frequency_cm-1": 41, "speed_km_per_s": 6.6, "lifetime_ps": 20, "percent_of_heat": 1.5}, {"branch": 3, "at": "q = (1/11, 0, 2/99)", "equivalent_wavevectors": 2, "frequency_cm-1": 41, "speed_km_per_s": 6.4, "lifetime_ps": 21, "percent_of_heat": 1.4}, {"branch": 3, "at": "q = (1/11, −1/9, 2/99)", "equivalent_wavevectors": 2, "frequency_cm-1": 46, "speed_km_per_s": 6.5, "lifetime_ps": 18, "percent_of_heat": 1.4}, {"branch": 2, "at": "q = (1/11, 0, −1/11)", "equivalent_wavevectors": 2, "frequency_cm-1": 20, "speed_km_per_s": 3.8, "lifetime_ps": 54, "percent_of_heat": 1.4}, {"branch": 3, "at": "q = (−1/11, 1/9, 1/11)", "equivalent_wavevectors": 2, "frequency_cm-1": 46, "speed_km_per_s": 6.5, "lifetime_ps": 17, "percent_of_heat": 1.2}, {"branch": 2, "at": "q = (1/11, −1/9, 2/99)", "equivalent_wavevectors": 2, "frequency_cm-1": 21, "speed_km_per_s": 2.9, "lifetime_ps": 70, "percent_of_heat": 1.1}], "heat_capacity_weighted_anharmonic_linewidth_percent_of_frequency": 2.7, "cubic_forces_at_classical_thermal_displacements_percent_of_harmonic": 22, "four_phonon_percent_of_heat_carrying_phonons_scattering": 10, "tunnelling_percent_of_conductivity": 4}, "structure": {"cell": {"a": 5.3, "b": 5.846, "c": 6.778, "alpha": 97.71, "beta": 109.86, "gamma": 116.85}, "sites": [["Nb", "2i", 0.1379, 0.2746, 0.5001], ["S", "2i", 0.2032, 0.9199, 0.3135], ["S", "2i", 0.2333, 0.1412, 0.8391], ["F", "2i", 0.2111, 0.6483, 0.6784], ["F", "2i", 0.3615, 0.4991, 0.3215]], "relaxed_in": "r²SCAN+rVV10", "starting_structure": "a guess, made by putting other elements into another crystal's structure, and relaxing or resizing it with learned potentials"}, "ground_state": {"method": "r²SCAN+rVV10", "program": "dft", "energy_above_hull_meV_per_atom": 14, "magnetic_order": "none"}, "notes_on_the_results": {"notes": ["The direction of the lowest principal value lies 1° from the normal to a and b.", "The conductivity would be 13% higher without four-phonon scattering, and 2% lower in the relaxation-time approximation.", "Our own correction for the longest sound waves, which phono3py's mesh samples poorly, gives 10% of the conductivity.", "The grains' walls are taken to scatter every phonon. The conductivity in grains includes 0.24 W/(m K) of tunnelling, which was calculated again with the walls' scattering added to the modes' widths. The values by axis within one grain include tunnelling.", "Tunnelling isn't calculated again for the mean values without four-phonon scattering and with one isotope of each element, but is held at 0.24 W/(m K).", "By the fitted force constants, the lowest optical mode at Γ is 121 cm⁻¹, with 83% of its kinetic energy on S (41% on S2 and 41% on S1) and 17% on F (11% on F1); and the lowest mode of the waves that double the cell, at q = (0, 0, 1/2), is 20 cm⁻¹, moving the atoms mostly along a, with 49% of its kinetic energy on Nb, 32% on S (17% on S1 and 16% on S2) and 19% on F. Under 40 cm⁻¹ the fit can be off by tens of cm⁻¹, and can hide a weak instability. A mode can be low because its atoms are heavy, so these shares needn't show which atom is held most loosely.", "A separate calculation of its harmonic spectrum, by frozen waves, found no imaginary mode at its own wavevectors."]}, "run_times": {"this_property": ["Drawing of randomly displaced supercells: 2 s on 4 vCPUs (AMD EPYC).", "r²SCAN+rVV10 single point, 124 runs: from 5 s (50 atoms, 9 k-points) to 14 s (50 atoms, 16 k-points) on 16 vCPUs, summing to 19 min.", "r²SCAN+rVV10 single point, 22 runs (30 atoms): from 15 s (9 k-points) to 28 s (12 k-points) on 4 vCPUs (AMD EPYC), summing to 6.5 min.", "r²SCAN DFPT permittivity and Born charges with their ground state (10 atoms, 100 k-points, further k-points of its own for the field's response): 19 s on 16 vCPUs (AMD EPYC).", "phono3py and FourPhonon, phonon Boltzmann transport with three-phonon scattering and randomly sampled four-phonon processes, after a fit of force constants to given forces (10 atoms, 891 three-phonon q-points): 8.0 min on 16 vCPUs (AMD EPYC).", "Together these used 7.8 vCPU-hours."]}}